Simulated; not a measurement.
{"formula": "LaPd2Si2", "space_group": "I4/mmm", "property": "core-level binding energy in X-ray photoemission", "of": {"line": "Pd 3d5/2"}, "method": {"name": "HSE06 without the valence electrons' spin–orbit coupling, with a core electron lifted to the Fermi level on one atom in a supercell of 40 atoms, and the valence electrons relaxed (ΔSCF)", "program": "dft", "known_error": "In our tests without moments, this calculation in HSE06 put 15 measured lines of elements past Ti too low by 0.4 to 2.8 eV, so only differences between one element's crystals should be set against measurements."}, "notes": ["The energies are the calculation's own, with no measured line to set their scale. In the supercell, the DFT code's search for a lower state of the electrons was off. Satellites, vibrations and surfaces are left out."], "values": {"binding_energy_from_the_fermi_level_eV": 334.32, "counted_from": "the Fermi level"}, "structure": {"cell": {"a": 4.293, "c": 9.927}, "sites": [["La", "2a", 0, 0, 0], ["Pd", "4d", 0, 0.5, 0.25], ["Si", "4e", 0, 0, 0.3786]], "relaxed_in": "r²SCAN", "starting_structure": "a calculated one from the Materials Project"}, "ground_state": {"method": "r²SCAN", "program": "dft", "energy_above_hull_meV_per_atom": 0, "magnetic_order": "none"}, "notes_on_the_results": {"notes": ["The same calculation in plain r²SCAN gives 336.69 eV. Part of that difference is the core's own, and alike in all of the element's crystals.", "The energies include −0.08 eV, by which a finer search of the k-points moves their zero in the ground state's own functional."]}, "run_times": {"this_property": ["HSE06 single point (5 atoms, 256 k-points): 26 s on 16 vCPUs (AMD EPYC).", "HSE06 ΔSCF core-level binding energy from a ground state and a spin-polarised core-hole run (40 atoms, 32 k-points): 20 min on 32 vCPUs (AMD EPYC).", "r²SCAN single point (5 atoms, 256 k-points): 5 s on 4 vCPUs (AMD EPYC).", "r²SCAN ΔSCF core-level binding energy from a ground state and a spin-polarised core-hole run (40 atoms, 32 k-points): 70 s on 16 vCPUs (AMD EPYC).", "Together these used 11 vCPU-hours."]}}